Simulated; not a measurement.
{"formula": "HfZr2IrAg2Al3", "space_group": "Amm2", "property": "plasma frequency and Fermi velocity", "method": {"name": "r²SCAN", "program": "The DFT code and BoltzTraP2 26.3.1", "known_error": "In our tests on 28 metals, its plasma frequencies missed the measured ones by 13% in the median and were mostly too high, most of all in the magnets Fe and FeSn, at 1.7 and 2.6 times the measured."}, "notes": ["BoltzTraP2 interpolated the bands from 531 irreducible k-points. The sums over the Fermi surface are at 300 K, without spin–orbit coupling. The plasma frequency is Drude's, unscreened. All electrons are taken to have one mean free path λ, which isn't calculated. Correlations that make electrons heavier are left out."], "values": {"plasma_frequency_eV": 2.9, "rms_fermi_velocity_1e5_m_per_s": 3.04, "resistivity_times_mean_free_path_1e-16_ohm_m2": 19.3, "lowest_plasma_frequency_eV": 2.56, "highest_plasma_frequency_eV": 3.43, "resistivity_times_mean_free_path_along_best_axis_1e-16_ohm_m2": 15.1, "resistivity_times_mean_free_path_along_worst_axis_1e-16_ohm_m2": 22.6}, "structure": {"cell": {"a": 4.19, "b": 11.555, "c": 6.748}, "sites": [["Hf", "2a", 0, 0, 0], ["Zr", "4d", 0, 0.203, 0.3935], ["Ir", "2a", 0, 0, 0.6023], ["Ag", "4e", 0.5, 0.1643, 0.0959], ["Al", "2b", 0.5, 0, 0.3612], ["Al", "4e", 0.5, 0.1196, 0.7153]], "relaxed_in": "r²SCAN", "starting_structure": "a calculated one from the Open Quantum Materials Database"}, "ground_state": {"method": "r²SCAN", "program": "dft", "energy_above_hull_meV_per_atom": 75, "magnetic_order": "none"}, "notes_on_the_results": {"notes": ["The plasma frequency is 3.43 eV along a, 2.64 along c and 2.56 along b, with a root mean square of 2.90. On their own k-mesh, these sums have 0.63 states per eV and atom at the Fermi level.", "The resistivity times λ is 15.1 × 10⁻¹⁶ Ω m² along a, 22.1 along c and 22.6 along b, with a harmonic mean of 19.3."]}, "run_times": {"this_property": ["r²SCAN single point with band energies (9 atoms, 288 k-points, bands at 92 k-points): 37 s on 4 vCPUs (Intel Xeon).", "r²SCAN single point with band energies, 4 runs (9 atoms, 288 k-points): from 14 s (bands at 217 k-points) to 24 s (bands at 320 k-points) on 16 vCPUs (AMD EPYC), summing to 74 s.", "BoltzTraP2, band interpolation and Boltzmann transport, 3 runs (9 atoms, 6 bands): from 2 s (92 irreducible k-points) to 4 s (531 irreducible k-points) on 4 vCPUs (AMD EPYC), summing to 9 s.", "Together these used 23 vCPU-minutes."]}}